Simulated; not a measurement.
{"formula": "PdSe6Br2", "space_group": "P-1", "property": "Seebeck coefficient against doping and temperature", "of": {"carriers": "holes"}, "method": {"name": "Boltzmann equation at a constant relaxation time, on HSE06's bands with spin–orbit coupling, as our own script fitted them to its levels and r²SCAN's", "program": "The DFT code and BoltzTraP2 26.3.1", "known_error": "In our tests on 16 doped crystals with gaps under 1 eV in r²SCAN, it missed 66 measured coefficients by 20 μV/K in the median, and nine in ten by under 70."}, "notes": ["BoltzTraP2 interpolated the bands from 621 k-points that symmetry leaves distinct, and misses further points near the edges by about 1 meV.", "Each mass is that of one parabolic band with as many holes and the same conductivity or Seebeck coefficient.", "The values without an axis are for grains of all orientations side by side. In so low a symmetry the axes are the conductivity's principal ones, which are found anew at each doping and temperature.", "While one sign of carrier conducts, the coefficient depends on how the relaxation time changes with energy, and not on its length. The second set of values has scattering in proportion to the density of states, which in doped crystals missed measurements by more, nearly always falling short, and sometimes had the wrong sign.", "The highest power factor is sought among the dopings of 10¹⁷ to 10²¹ per cm³ that give the coefficient the carriers' own sign, and leave the Fermi level within 0.5 eV of the gap.", "Doping only moves the Fermi level in the static crystal's bands, which is crude at 10²¹ per cm³. Phonon drag and polarons are left out, and whether the crystal can be so doped or so heated isn't calculated."], "caution": "Some of these results are doubtful; see the notes after them.", "structure": {"cell": {"a": 4.367, "b": 7.592, "c": 8.025, "alpha": 66.25, "beta": 87.29, "gamma": 80.66}, "sites": [["Pd", "1a", 0, 0, 0], ["Se", "2i", 0.065, 0.5177, 0.7607], ["Se", "2i", 0.156, 0.73, 0.2859], ["Se", "2i", 0.1749, 0.2142, 0.4879], ["Br", "2i", 0.4026, 0.831, 0.8674]], "relaxed_in": "r²SCAN+rVV10", "starting_structure": "a calculated one from the Materials Project"}, "values": {"net_doping_per_cm3": [1e+18, 1e+19, 1e+20, 1e+21], "seebeck_coefficient_microvolt_per_K": {"300 K": [549, 352, 169, 56], "600 K": [648, 451, 258, 99], "900 K": [703, 506, 311, 133]}, "seebeck_coefficient_with_scattering_by_density_of_states_microvolt_per_K": {"300 K": [492, 296, 116, 18], "600 K": [582, 384, 193, 52], "900 K": [640, 442, 248, 86]}, "seebeck_coefficient_by_axis_microvolt_per_K": {"best conducting": {"300 K": [542, 345, 162, 50], "600 K": [639, 442, 250, 93], "900 K": [696, 498, 303, 130]}, "second": {"300 K": [549, 352, 166, 50], "600 K": [637, 439, 246, 102], "900 K": [694, 497, 303, 142]}, "third": {"300 K": [578, 382, 202, 76], "600 K": [701, 503, 309, 105], "900 K": [736, 540, 341, 124]}}, "conductivity_over_relaxation_time_1e18_per_ohm_m_s": {"300 K": [0.021, 0.2, 1.9, 14], "600 K": [0.017, 0.17, 1.7, 13], "900 K": [0.015, 0.15, 1.4, 12]}, "conductivity_over_relaxation_time_by_axis_1e18_per_ohm_m_s": {"best conducting": {"300 K": [0.031, 0.31, 2.9, 19], "600 K": [0.024, 0.24, 2.3, 17], "900 K": [0.02, 0.2, 1.9, 15]}, "second": {"300 K": [0.024, 0.23, 2.2, 14], "600 K": [0.019, 0.19, 1.8, 13], "900 K": [0.015, 0.15, 1.5, 12]}, "third": {"300 K": [0.0071, 0.071, 0.74, 10], "600 K": [0.0084, 0.085, 0.87, 9.2], "900 K": [0.0089, 0.089, 0.89, 8.1]}}, "undoped_seebeck_coefficient_microvolt_per_K": {"900 K": -268}, "undoped_seebeck_coefficient_with_scattering_by_density_of_states_microvolt_per_K": {"900 K": 101}, "undoped_seebeck_coefficient_by_axis_microvolt_per_K": {"best conducting": {"900 K": -706}, "second": {"900 K": 103}, "third": {"900 K": 650}}, "undoped_conductivity_over_relaxation_time_1e18_per_ohm_m_s": {"900 K": 0.00067}, "undoped_conductivity_over_relaxation_time_by_axis_1e18_per_ohm_m_s": {"best conducting": {"900 K": 0.0012}, "second": {"900 K": 0.00045}, "third": {"900 K": 0.00038}}, "undoped_carriers_of_each_sign_per_cm3": {"900 K": 1.8e+16}, "fermi_level_below_the_valence_band_top_eV": {"300 K": [-0.1, -0.04, 0.03, 0.18], "600 K": [-0.26, -0.14, -0.02, 0.17], "900 K": [-0.45, -0.27, -0.09, 0.14]}, "conductivity_mass_in_electron_masses": {"300 K": [1.4, 1.4, 1.4, 2.0], "600 K": [1.6, 1.6, 1.7, 2.1], "900 K": [1.9, 1.9, 2.0, 2.4]}, "seebeck_mass_in_electron_masses": {"300 K": [1.5, 1.5, 1.6, 1.9], "600 K": [1.7, 1.7, 1.7, 1.8], "900 K": [1.7, 1.7, 1.7, 1.7]}, "highest_power_factor_over_relaxation_time_1e10_W_per_m_K2_s": {"300 K": 5.7, "600 K": 15, "900 K": 22}, "doping_at_that_power_factor_per_cm3": {"300 K": 2e+20, "600 K": 4e+20, "900 K": 6e+20}, "seebeck_coefficient_at_that_power_factor_microvolt_per_K": {"300 K": 133, "600 K": 148, "900 K": 166}, "gap_of_these_bands_eV": 1.6}, "ground_state": {"method": "r²SCAN+rVV10", "program": "dft", "energy_above_hull_meV_per_atom": 4, "magnetic_order": "none"}, "notes_on_the_results": {"notes": ["The bands are r²SCAN's, corrected by a fit to HSE06's own levels at 54 k-points. Near the edges the fit misses a point that is left out of it by about 11 meV, on average.", "The bands have a gap of 1.60 eV, against a gap of 0.93 eV in r²SCAN with spin–orbit coupling.", "Within 0.3 eV of their top, the valence bands have maxima at the zone-boundary point k = (0.5, 0.5, 0.5) (one valley). Here k is in the reciprocal axes of the conventional cell. Valleys with a barrier of under 15 meV between them count as one.", "The undoped values hang on the gap, and the coefficient above all on the assumption that electrons and holes have the same relaxation time. At 900 K the two sets disagree even in its sign, so the bands alone don't settle it. At 900 K they hold only for a perfect crystal, since a real one's defects can outnumber so few carriers. At 900 K the coefficient can be tens of μV/K off, since the sums count no state over 18 kT from the Fermi level. At 300 and 600 K the gap is too wide for the sums to give them.", "The remaining notes are on the crystal's structure and ground state.", "In our tests on compounds of Rh, Ir, Pd, Pt or Au with oxygen or a halogen, so narrow a gap in r²SCAN+rVV10 was typically 45 to 65% narrower than HSE06's, which may itself be too wide."]}, "run_times": {"this_property": ["r²SCAN single point (9 atoms, 48 k-points): 9 s on 4 vCPUs (AMD EPYC).", "r²SCAN single point (9 atoms, 180 k-points): 11 s on 16 vCPUs (AMD EPYC).", "r²SCAN single point with band energies, 3 runs (9 atoms, 96 k-points): from 11 s (bands at 53 k-points) to 15 s (bands at 288 k-points) on 16 vCPUs (AMD EPYC), summing to 37 s.", "r²SCAN+SOC single point with band energies, 10 runs (9 atoms, 96 k-points): from 30 s (bands at 12 k-points) to 91 s (bands at 89 k-points) on 16 vCPUs, summing to 8.7 min.", "Gaussian-process model of a hybrid's correction to the bands, 4 runs: 3 s each on 4 vCPUs (AMD EPYC), summing to 12 s.", "HSE06+SOC single point with band energies, 3 runs (9 atoms, 16 k-points, light settings): from 2.3 min (bands at 12 k-points) to 4.8 min (bands at 18 k-points) on 16 vCPUs (Intel Xeon), summing to 9.6 min.", "BoltzTraP2, band interpolation and Boltzmann transport (9 atoms, 9 bands, 621 irreducible k-points): 11 s on 4 vCPUs (AMD EPYC).", "BoltzTraP2, band interpolation and search for valleys (9 atoms, 9 bands, 621 irreducible k-points): 7 s on 4 vCPUs (AMD EPYC).", "Together these used 5.1 vCPU-hours."]}}